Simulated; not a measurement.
{"formula": "C6H4CuN4O2", "space_group": "P2_12_12_1", "property": "electric field gradients and quadrupole couplings", "method": {"name": "r²SCAN+rVV10", "program": "dft", "known_error": "In our tests on 74 crystals, none a known magnet or with a U, 83 quadrupole couplings lay typically 10% from the measured ones, but small ones can be far off, and in four salts with nearly degenerate d orbitals Fe's Mössbauer splittings were mostly 1.6 to 3 times too large."}, "notes": ["The gradients are for atoms at rest. Vzz is the tensor's principal value of largest size. A coupling is the size of eQVzz/h, for the isotope's tabulated quadrupole moment Q (Stone, IAEA, INDC(NDS)-0833, 2021). A site's number counts its element's sites in the structure's order.", "The gradients are those of the magnetic state, whose order, uneven filling of the orbitals or slight distortion can give a site a gradient or an asymmetry that the structure's symmetry forbids. Where it makes a site's atoms differ, the largest is given. An NQR line leaves out the hyperfine field of that order, which would split it.", "Our tests had no ²H, and no ¹⁴N in a molecule. Where water or a CH₃, NH₃ or NH₄ group turns, a measured coupling is an average, and can be far smaller.", "The remaining notes are on the crystal's structure and ground state.", "r²SCAN makes azides too stable beside N₂. So an azide can seem stable though the real one would release energy by giving off N₂.", "Without a U, the gap in r²SCAN+rVV10 of a compound with moments on an open d shell can be several times too narrow.", "r²SCAN+rVV10 can choose the wrong magnetic order, or give one to a crystal that really has none."], "caution": "Some of these results are doubtful; see the notes after them.", "values": {"sites": {"Cu": {"Vzz_1e21_V_per_m2": -16.0, "asymmetry": 0.94, "Vzz_axis": "towards a neighbouring N", "isotope": "63Cu", "quadrupole_coupling_size_MHz": 85.2, "highest_NQR_line_MHz": 48.5}, "C1": {"Vzz_1e21_V_per_m2": 3.33, "asymmetry": 0.74}, "C2": {"Vzz_1e21_V_per_m2": 2.31, "asymmetry": 0.59}, "C3": {"Vzz_1e21_V_per_m2": 3.48, "asymmetry": 0.45}, "C4": {"Vzz_1e21_V_per_m2": 3.2, "asymmetry": 0.67}, "C5": {"Vzz_1e21_V_per_m2": 3.17, "asymmetry": 0.04}, "C6": {"Vzz_1e21_V_per_m2": 4.13, "asymmetry": 0.09}, "O1": {"Vzz_1e21_V_per_m2": -10.9, "asymmetry": 0.92, "isotope": "17O", "quadrupole_coupling_size_MHz": 6.75, "highest_NQR_line_MHz": 1.81}, "O2": {"Vzz_1e21_V_per_m2": -10.8, "asymmetry": 0.97, "isotope": "17O", "quadrupole_coupling_size_MHz": 6.67, "highest_NQR_line_MHz": 1.77}, "N1": {"Vzz_1e21_V_per_m2": 6.96, "asymmetry": 0.44, "isotope": "14N", "quadrupole_coupling_size_MHz": 3.44, "highest_NQR_line_MHz": 2.96}, "N2": {"Vzz_1e21_V_per_m2": -0.84, "asymmetry": 0.41, "isotope": "14N", "quadrupole_coupling_size_MHz": 0.414, "highest_NQR_line_MHz": 0.353}, "N3": {"Vzz_1e21_V_per_m2": -7.73, "asymmetry": 0.25, "isotope": "14N", "quadrupole_coupling_size_MHz": 3.82, "highest_NQR_line_MHz": 3.1}, "N4": {"Vzz_1e21_V_per_m2": -2.45, "asymmetry": 0.76, "isotope": "14N", "quadrupole_coupling_size_MHz": 1.21, "highest_NQR_line_MHz": 1.14}, "H1": {"Vzz_1e21_V_per_m2": 2.79, "asymmetry": 0.06, "isotope": "2H", "quadrupole_coupling_size_MHz": 0.193, "highest_NQR_line_MHz": 0.147}, "H2": {"Vzz_1e21_V_per_m2": 2.82, "asymmetry": 0.06, "isotope": "2H", "quadrupole_coupling_size_MHz": 0.195, "highest_NQR_line_MHz": 0.149}, "H3": {"Vzz_1e21_V_per_m2": 2.79, "asymmetry": 0.03, "isotope": "2H", "quadrupole_coupling_size_MHz": 0.193, "highest_NQR_line_MHz": 0.146}, "H4": {"Vzz_1e21_V_per_m2": 2.87, "asymmetry": 0.05, "isotope": "2H", "quadrupole_coupling_size_MHz": 0.199, "highest_NQR_line_MHz": 0.151}}}, "structure": {"cell": {"a": 6.194, "b": 9.421, "c": 12.386}, "sites": [["Cu", "4a", 0.1851, 0.199, 0.4876], ["C", "4a", 0.0083, 0.5447, 0.489], ["C", "4a", 0.052, 0.6114, 0.702], ["C", "4a", 0.065, 0.6465, 0.8196], ["C", "4a", 0.1061, 0.0189, 0.8354], ["C", "4a", 0.1698, 0.6386, 0.5192], ["C", "4a", 0.1949, 0.6705, 0.6278], ["O", "4a", 0.0945, 0.1111, 0.6229], ["O", "4a", 0.2327, 0.7109, 0.8501], ["N", "4a", 0.1121, 0.6785, 0.0731], ["N", "4a", 0.1326, 0.6703, 0.1697], ["N", "4a", 0.1253, 0.984, 0.9395], ["N", "4a", 0.1549, 0.6596, 0.2611], ["H", "4a", -0.0134, 0.5141, 0.4054], ["H", "4a", 0.2177, 0.9696, 0.7795], ["H", "4a", 0.177, 0.2602, 0.1556], ["H", "4a", 0.2248, 0.3171, 0.9582]], "relaxed_in": "r²SCAN+rVV10", "starting_structure": "a measured one from the Crystallography Open Database"}, "ground_state": {"method": "r²SCAN+rVV10", "program": "dft", "energy_above_hull_meV_per_atom": 315, "magnetic_order": "ferromagnetic", "kind_of_order_is_decided_in_this_method": false}, "notes_on_the_results": {"notes": ["By Löwdin's projections, Cu's d orbitals hold 9.31 electrons, and dxy + dx²−y² − (dxz + dyz)/2 − dz² is −0.52, with z along the axis of Vzz. These counts move charge from anions to cations, so they compare only between sites with like neighbours, and to about 0.03 electron. A positive imbalance makes Vzz more positive, but uneven p orbitals, which aren't counted, often outweigh it.", "Where the asymmetry is near 1, Vzz's sign and axis say little.", "The remaining notes are on the crystal's structure and ground state.", "Its volume ends 6% smaller than in the measured structure from which it began.", "The magnetic order is undecided, since the lowest states are too close to rank with confidence."]}, "run_times": {"this_property": ["r²SCAN+rVV10 single point with electric field gradients (68 atoms, 48 k-points, spin-polarised): 2.0 min on 16 vCPUs (AMD EPYC).", "r²SCAN+rVV10 single point (68 atoms, 48 k-points, spin-polarised): 3.3 min on 16 vCPUs (AMD EPYC).", "Together these used 85 vCPU-minutes."]}}